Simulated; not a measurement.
{"formula": "MoFePt6", "space_group": "P4/mmm", "property": "electric field gradients and quadrupole couplings", "method": {"name": "r²SCAN", "program": "dft", "known_error": "These runs use the DFT code's usual PAW data, as the ground state did."}, "notes": ["The gradients are for atoms at rest. Vzz is the tensor's principal value of largest size. A coupling is the size of eQVzz/h, for the isotope's tabulated quadrupole moment Q (Stone, IAEA, INDC(NDS)-0833, 2021). A site's number counts its element's sites in the structure's order.", "Spin–orbit coupling is left out, which can move the gradients at and beside Pt. In our tests it moved some heavy elements' by next to nothing, and Bi's in Bi₂Se₃ by over half.", "The remaining notes are on the crystal's structure and ground state.", "r²SCAN puts the magnetic metals Cr, Fe and Co too low in energy beside many of their compounds, so one that has been made can seem unstable, most of all where that element is among its competing phases.", "r²SCAN can give a metal moments that are too large, or that the real one lacks, and can choose the wrong order."], "caution": "Some of these results are doubtful; see the notes after them.", "values": {"sites": {"Mo": {"Vzz_1e21_V_per_m2": 1.73, "asymmetry": 0.72, "isotope": "95Mo", "quadrupole_coupling_size_MHz": 0.919, "highest_NQR_line_MHz": 0.255}, "Fe": {"Vzz_1e21_V_per_m2": 6.71, "asymmetry": 0.13}, "Pt1": {"Vzz_1e21_V_per_m2": -2.64, "asymmetry": 0.5, "Vzz_axis": "along c"}, "Pt2": {"Vzz_1e21_V_per_m2": -5.96, "asymmetry": 0.36, "Vzz_axis": "along c"}, "Pt3": {"Vzz_1e21_V_per_m2": -6.29, "asymmetry": 0.05, "Vzz_axis": "at right angles to c"}}}, "structure": {"cell": {"a": 3.914, "c": 7.821}, "sites": [["Mo", "1a", 0, 0, 0], ["Fe", "1b", 0, 0, 0.5], ["Pt", "1c", 0.5, 0.5, 0], ["Pt", "1d", 0.5, 0.5, 0.5], ["Pt", "4i", 0, 0.5, 0.2488]], "relaxed_in": "r²SCAN", "starting_structure": "a calculated one from the Alexandria database"}, "ground_state": {"method": "r²SCAN", "program": "dft", "energy_above_hull_meV_per_atom": 47, "magnetic_order": "antiferromagnetic"}, "notes_on_the_results": {"notes": ["By Löwdin's projections in the DFT code, Pt1's d orbitals hold 8.90 electrons, and dxy + dx²−y² − (dxz + dyz)/2 − dz² is −0.05, with z along the axis of Vzz; Pt2's d orbitals hold 9.03 electrons, and dxy + dx²−y² − (dxz + dyz)/2 − dz² is +0.07, with z along the axis of Vzz; Pt3's d orbitals hold 8.96 electrons, and dxy + dx²−y² − (dxz + dyz)/2 − dz² is 0.00, with z along the axis of Vzz. These counts move charge from anions to cations, so they compare only between sites with like neighbours, and to about 0.03 electron. A positive imbalance makes Vzz more positive, but uneven p orbitals, which aren't counted, often outweigh it.", "The gradient at Pt1, Pt2 and Pt3 is what is left of large parts that cancel.", "At Mo and Fe, a coarser mesh of k-points may change the gradient by up to a quarter, or by 0.04 × 10²¹ V/m² where it is small.", "We haven't compared a gradient at Pt1, Pt2 and Pt3 with measurement, so the known error doesn't cover it.", "The gradients are those of the magnetic state, whose order, uneven filling of the orbitals or slight distortion can give a site a gradient or an asymmetry that the structure's symmetry forbids. Where it makes a site's atoms differ, the largest is given. Vzz runs from −6.29 to −4.91 at Pt3. An NQR line leaves out the hyperfine field of that order, which would split it.", "The remaining notes are on the crystal's structure and ground state.", "In its magnetic order, a distortion strains the crystal by up to 0.5%, which is averaged out in the structure that is given."]}, "run_times": {"this_property": ["r²SCAN single point with electric field gradients (16 atoms, 784 k-points, spin-polarised): 2.1 min on 16 vCPUs (Intel Xeon).", "r²SCAN single point with electric field gradients on a coarser k-mesh as a check (16 atoms, 400 k-points, spin-polarised): 1.9 min on 16 vCPUs (Intel Xeon).", "r²SCAN single point (16 atoms, 400 k-points, spin-polarised): 50 s on 16 vCPUs (AMD EPYC).", "Together these used 78 vCPU-minutes."]}}